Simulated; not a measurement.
{"film": "Mo5Si3", "face": "Mo₅Si₃(110)", "precursor": "MoI4", "co_reactants": ["SiH3N(CH3)2"], "about": "A calculated cycle of thermal atomic layer deposition (ALD), in growth on one face of the film itself, so it says nothing of nucleation on another material. Its values are calculated, and use a measurement only where they say so. The precursor and the process may never have been tried, and volatility wasn't calculated. * marks an adsorbed species, (g) a gas and (s) a solid. Formulas show which atoms are joined, and no multiple bonds.", "caveat": "In rev-vdW-DF2's tests of this slab with Cl, CO and an adatom, a finer k-mesh than the energies' moved an energy of adsorption by up to 0.01 eV (0.7%), a wider cell (where the site was the same) by 0.010 eV (0.5%), and more held layers by 0.11 eV (5.8%), where the percentages are of those energies' mean size.", "series": ["Thermal ALD on Mo₅Si₃(110) with SiH3N(CH3)2, in which the metal's precursor changes", "Thermal ALD on Mo₅Si₃(110) from MoI4, in which the co-reactant changes", "Thermal ALD from MoI4 and SiH3N(CH3)2, in which the film or its face changes"], "conditions": "MoI4 at 10 Pa for 2 s, then SiH3N(CH3)2 at 100 Pa for 10 s, each followed by 5 s in vacuum.", "method": {"slab": "The slab was cut from the crystal at rev-vdW-DF2's lattice (a = 9.661, c = 4.905 Å), and is 6.8 Å thick, with its lowest 39% of atoms held and Si outermost. In rev-vdW-DF2 it had the lowest surface energy of 18 endings of 3 low-index faces that aren't polar, each in its smallest cell, at chemical potentials midway between those of the film's equilibria with its two neighbouring solids.", "dft": "Plane-wave PAW DFT in our DFT code. Each adsorbed fragment and each step was calculated alone on a slab about 11 to 14 Å wide. Learned potentials proposed poses and paths, and rev-vdW-DF2 gave the structures and the adsorbates' harmonic vibrations. r²SCAN+rVV10, optB88-vdW and RPBE are single points on those. optB88-vdW is close kin to rev-vdW-DF2, so their agreement shows little. RPBE has no dispersion, and can leave a molecule unbound on those structures, which acts as a false barrier to its landing, so its kinetics means little for bulky precursors.", "network": "The steps were listed by rule: the loss of each ligand, the scissions of small fragments, chosen transfers of H and of ligands, and the ways to volatile products. A step outside that list may be faster. A metal complex or silane that any of our cycles doses is taken only in the pose in which it lands, even where a step makes it on the face. Some have a form that is lower by 0.2 to about 2 eV, so such a step can be far too slow. A larger ligand breaks down only by the one or two routes that a rough search with the learned potential PET-MAD found easiest, and takes H in one order. That choice matters: for one Ru precursor, adding other cycles' carbon fragments cut the growth 7 to 600 times, and the precursor's own deposition thousands of times.", "rates": "Harmonic transition-state theory, on the adsorbates' own modes less a saddle's lowest, with those under 50 cm⁻¹ raised to that, and ideal gases with their full entropy. There's no tunnelling, and equivalent paths count once. Diffusion and a molecule's landing in its adsorbed state are assumed to have no barrier. An atom joins or leaves a solid, with no barrier, as a bare adatom. On a flat face a lone one usually lies well above the solid, so the last ligand may leave more easily at a real step or island. A metal atom can also do so with one of the face's O, as at a kink, and in a further run with one halogen. Either can give etching, which may or may not be real. Where DFT's layers of a compound film's own elements, or of Al or Zn, gather into islands, atoms also pass straight between those and the solids, which can speed etching as well as growth, though a step's values are a lone adatom's. Other atoms first have to leave theirs.", "simulation": "Our own mean-field rate equations, with 15 sites a nm² and nothing fitted to measurements, ran from the clean face for up to 100 cycles. Residues can go on building up for thousands, so even a growth that isn't marked as still changing may later fall, or stop. By-products never return, one with a metal, Si or B but no C or H leaves no faster than its vapour pressure in that functional allows (where it isn't also a reactant, and the calculated solids and 100 Pa of O2 can make it up; RPBE's is often many powers of ten above the others', and can give false etching), and the face keeps its structure. In a cycle, residues stay on top and block the face, and a solid that their chemical potentials favour is only noted. The precursor was also run by itself, on the steps that all its cycles on this face share, and once more with its metal's carbides, nitrides, oxides and phosphides free to grow and one atomic layer of the film within reach. Any carbon of its own can also become graphite, with no barrier, in a third such run, and in no other. In those three its own O, and its N except on a nitride, are crowded as its other fragments are. No other solid has a surface of its own, so the model can miss the growth of an oxide that ends a real window. The cycles ended sooner only where they repeated exactly, or were very slow to integrate. Any others are marked as still changing if their deposit varied by over 5% plus 0.005 atoms a nm² in the last 30, unless they swing. A swing's mean can depend on the time steps. The metal and each calculated compound of the film's two elements can grow, with no barrier to nucleation or to mixing, though a bare metal atom reaches a compound only through its pure solid, and one atomic layer of the earlier film can react in each cycle, or in the whole of a reactant's run by itself. Many windows rest on that depth. Si or B that nothing takes up stays adsorbed, so its dose limits itself by assumption. Bare foreign adatoms that are under 1e-20 a site name no solid, unless the face also holds islands of them, or bare carbon chains.", "crowding": "A fragment's binding weakens as in DFT's layers of it, or of one with the same two or more atoms other than H, and steeply beyond the densest, which a small cell can make too sharp for a large ligand. Any other, and NH3, is raised by the layer's spreading pressure times its van der Waals footprint, and if it's volatile by at most its binding. Any attraction in DFT's layers is left out, unless single atoms gather into islands. A gas with a calculated vapour pressure counts as volatile above 1e-4 Pa, a sharp switch that can itself start or stop the growth. Only this cycle's own layers lend their curves, so another cycle on this face may crowd the same fragment differently. A molecule that may lie on top of the layer takes almost no room, so one that evaporates slowly can pile up past a layer. A metal complex's saddle is raised as its reactants are, and any other by the mean of its two sides. There are no hydrogen bonds between unlike species, so NH3 and H2O are hindered too much. In 5678 of our rev-vdW-DF2 calculations of a fragment or a saddle in a layer of another, made after this rule was chosen, the mean rise was 0.52 eV, and 0.80 eV by this rule, whose mean error was 0.50 eV (77% of the rises' mean size). 40% of those layers were of O, CO, Cl or F, and 75% on pure metals. A full layer can jam, since a step's products need their whole size in it, which can give a false lack of growth. Growth can be very sensitive to those sizes: making one residue 7% smaller cut one cycle's a hundredfold, and giving fragments that differ only in H their own sizes, in place of one, moved some onsets by over 200 K, in several functionals alike. The model also assumes that H crowds only H, that bare metal atoms crowd only each other, that a co-reactant's own O, N, halogen, Si, B, Al or Zn species crowd only each other (but for O beside a halide or oxide precursor), and that all the rest crowd each other. In DFT's layers those groups do crowd each other. The assumption stands in for a real layer's defects and for reactions on top of it, so the groups' amounts can add up to more than a real face holds. One further run has a single group. Where a layer was calculated in two cells, and its lone fragment binds more strongly in the wider one than in the narrower, that gain is left out, as is any smaller repulsion."}, "checks_against_measurements": ["This model missed our pass mark against published processes (70% of each outcome right, and temperatures within 50 K, better than guessing their median and 75% in order). So did an earlier version, whose cases guided its changes. It ran at its own doses, on flat faces, and is fitted to no case, but wasn't built blind to any. Growth counted, self-limited or not, at any temperature that the paper tried, unless one foreign solid stayed favoured. The figures are rev-vdW-DF2's. Its new cases are too few for a pass. Of 6 processes that grew the metal, it grew it in 3, but all of those are just old cases with one more dose. In 6 that grew an oxide or a nitride, it grew no metal, but nothing else either. For 7 precursors, its temperatures of decomposition were a mean 219 K from the published ones (42% of the absolute temperature; +162 K with its sign), or 120 K (23%; +40 K) if their carbon can become graphite, against 85 K for guessing their median. Many of the published ones are only upper bounds, and one is disputed. On the old cases, which are no test of the changes, it grew the metal in 19 of the 24 that did (RPBE in 4, and rev-vdW-DF2 in 2 if every adsorbate crowds every other), and wrongly in 3 of the 11 that didn't. It was off by 78 K (16%; +58 K) in 18 lowest reported temperatures of growth, against 47 K for guessing, and by 267 K (50%; +255 K) in 8 of decomposition, or 126 K (24%; +37 K) with graphite, against 86 K. Temperatures outside 50 to 650 °C count as those ends, and without graphite 9 of the 15 precursors didn't decompose below 650 °C. Most of the processes that grew the metal burn the ligands of Ru, Rh or Ir, and none confirms the model's growth from a chloride, or of a silicide or an aluminide.", "The model also missed our pass mark on published processes for Co, Cu, Ni, Pt, W and four nitrides, with no silicide or aluminide among them. They were listed beforehand, but the model was then changed after runs on closely related cycles, and a few weren't calculated. In rev-vdW-DF2 it grew the metal in 13 of 15 that did (7 if every adsorbate crowds every other, and 4 in RPBE), though two of those were only a Cu precursor's own decomposition. The count stayed at 13 until more of nitrogen's steps were added, which made it 14, but that came after these results had been seen, so the gain is no test. It grew the metal in just 2 of 12 more that had been set aside as poorer tests. It grew a conducting nitride in 2 of 10 that did, and only from 450 °C. Of 28 that gave an oxide, another nitride or nothing, it wrongly grew the conductor in 11 (4 with that crowding), and nothing in 14. With O₂ or O₃ as the only co-reactant, all 12 processes of Co, Cu, Ni and W really gave oxides, but it gave the metal in 7. It was off by a mean 122 K (23% of the absolute temperature; +89 K with its sign) in 11 lowest reported temperatures of growth, most of all on the nitrides, against 79 K for guessing their median. In 11 temperatures of decomposition, many only bounds and none on Cu or Ni, it was off by 264 K (51%; +264 K), or 135 K (26%; +84 K) with graphite, against 66 K. Those figures count as 650 °C the 2 that didn't grow below that, and the 7 that didn't decompose (1 with graphite).", "Against the tabulated enthalpies of 26 whole reactions of 12 precursors (halides, carbonyls and RuO₄), for each molecule of precursor, the mean absolute error was 1.57 eV (47% of the mean size) in rev-vdW-DF2, 1.59 (47%) in r²SCAN+rVV10, 1.94 (57%) in optB88-vdW and 1.76 (52%) in RPBE. Every one was too far uphill in every method, so the methods' spread doesn't show this error. VASP repeated three of them in all but RPBE, and was a further 0.05 to 0.36 eV uphill (2% to 13% of the error). In rev-vdW-DF2, 93 differences between them of over 0.3 eV (5.1 on average) were 15% off, and 95% had the right sign. So rev-vdW-DF2 missed our pass mark (0.5 eV and 15%). For 3 that burn two precursors' ligands, the mean absolute error was 5.53 eV (8.9% of the mean size) in rev-vdW-DF2, 4.46 (7.1%) in r²SCAN+rVV10, 5.67 (9.1%) in optB88-vdW and 4.88 (7.8%) in RPBE. So rev-vdW-DF2 missed our pass mark (the same).", "Against 15 barriers of small molecules on Ru, Rh, Ir and NiAl, derived from measurements (three are those of functionals that match molecular beams, one of them RPBE), the mean absolute error was 0.41 eV (46% of the mean size) in rev-vdW-DF2, 0.50 (55%) in r²SCAN+rVV10, 0.35 (39%) in optB88-vdW and 0.16 (18%) in RPBE. On average rev-vdW-DF2 put the 7 from the gas 0.56 eV (77%) too low, the 5 splittings on the surface 0.29 eV (31%) too low and the 3 recombinations 0.28 eV (22%) too high. In rev-vdW-DF2, 29 differences between them of over 0.2 eV (0.87 on average) were 58% off, and 86% had the right sign. So rev-vdW-DF2 missed our pass mark (0.2 eV and 25%, with differences under 50% off and 85% right in sign). RPBE met it. Trends between faces are barely tested. No measured case had a halogen, a precursor or a large ligand, or was on Mo or a silicide.", "Against 9 binding energies of H, O and small molecules on Ru, Rh and Ir, derived from measurements, the mean absolute error was 0.33 eV (29% of the mean size) in rev-vdW-DF2, 0.49 (43%) in r²SCAN+rVV10, 0.33 (29%) in optB88-vdW and 0.29 (25%) in RPBE. In rev-vdW-DF2, all of them were too strong. RPBE's error is mostly that of NH₃ and two alkanes, which it binds too weakly or not at all. In rev-vdW-DF2, 7 differences between them of over 0.2 eV (0.61 on average) were 25% off, and 100% had the right sign. So rev-vdW-DF2 missed our pass mark (0.2 eV and 25%, with differences under 50% off and 85% right in sign). Trends between faces are barely tested. No measured case had a halogen, a precursor or a large ligand, or was on Mo or a compound."], "this_network": {"fragments": 71, "steps": {"with a saddle": 101, "with no saddle on their lowest proposed path": 3, "with an estimated top": 9, "dropped, since a fragment of theirs falls apart by itself": 1}, "layers": 16}, "how_steps_are_given": "Each functional's list is the reaction energy and the barrier (electronic, in eV), and log10 of the rate constant per second at 200, 300 and 400 °C. All are for the bare face, and count from reactants that lie apart, so crowding changes them. A rate is the constant times each reactant's coverage, and a landing's is for one site at its dose's pressure. The bonds and the prefactor are rev-vdW-DF2's, and the prefactor goes with the electronic barrier at 300 °C. The lists of fastest steps rank only scissions, chosen transfers and desorption, and not additions or most other reverse steps, which may be faster.", "cycle": {"simulation": "rev-vdW-DF2's at 400 °C", "outcome": "unlimited growth, off the film's composition", "its last cycle's balance for each Mo atom, to two figures, without traces but with side reactions, which an endless supply of gas can make huge": "1.2 MoI4(g) + 3.4 SiH3N(CH3)2(g) → MoSi2(s) + 0.21 MoI3(g) + 2.7 CH3NCH2(g) + 1.4 SiI2(g) + 0.36 C2H2(g) + 0.73 HCN(g) + 8 H2(g) + 0.62 I2(g) + 0.098 I(g)", "doubt": "For its gases to leave at 400 °C, the model's crowding has to weaken their binding: I2's by at least 1.7 eV and MoI3's by at least 3.1 eV. On a real face they may stay, or react in another way.", "route": "One closed route along that cycle's net flows, for one unit of MoSi2. Others run beside it, so its net reaction needn't be the balance.", "net": {"reaction": "MoI4(g) + 4 SiH3N(CH3)2(g) → MoSi2(s) + 4 CH3NCH2(g) + 2 SiI2(g) + 8 H2(g)", "electronic energy, and free energy at 200, 300 and 400 °C with each gas at 1 bar, in eV": {"rev-vdW-DF2": [4.9, -1.46, -2.57, -3.7], "r²SCAN+rVV10": [6.42, 0.06, -1.05, -2.17], "optB88-vdW": [5.53, -0.83, -1.94, -3.06], "RPBE": [4.43, -1.93, -3.04, -4.17]}, "agreement": "The functionals agree on the sign at 300 °C, where they differ by up to 1.99 eV, or 93% of its mean size.", "by_other_methods": {"about": "Enthalpy at 298 K, partly from measurement. The gases and the solid's free atoms are in each method, in Gaussians, with rev-vdW-DF2's vibrations. The atoms condense by their elements' measured enthalpies of sublimation (CRC Handbook, 2000), and a compound forms from its elements in rev-vdW-DF2. It has no spin–orbit coupling, whose lowering of a heavy atom would put deposition further downhill. No rate or simulation uses it. Against the tabulated enthalpies of 12 reductions of gaseous halides and oxides by H₂, the mean absolute error was 0.46 eV (20% of the mean size) in ωB97M-V, 0.55 (23%) in ωB97M(2) and 0.35 (15%) in CCSD(T). So ωB97M-V missed our pass mark (0.5 eV and 15%). On the 26 reactions by which the slabs' methods were checked, the mean absolute error was 0.72 eV (21% of the mean size) in ωB97M-V, 0.85 (25%) in ωB97M(2) and 0.32 (9.4%) in CCSD(T). On the 3 that burn ligands, the mean absolute error was 1.68 eV (2.7% of the mean size) in ωB97M-V, 1.68 (2.7%) in ωB97M(2) and 0.32 (2.1%) in CCSD(T) (on the 1 that gave a value). No scored case had Rh or Ir.", "enthalpy_at_25_°C_eV": {"CCSD(T)": 3.84, "ωB97M-V": 3.93, "ωB97M(2)": 4.55}}}, "doses": [{"dose": "MoI4", "sum": "MoI4(g) + 4 Si* → MoSi2(s) + 2 SiI2(g)", "steps": [{"step": "MoI4(g) → MoI4*", "rev-vdW-DF2": [-3.69, 0.0, 3.5, 3.5, 3.4], "r²SCAN+rVV10": [-3.5, 0.0, 3.5, 3.5, 3.4], "optB88-vdW": [-3.6, 0.0, 3.5, 3.5, 3.4], "RPBE": [-1.73, 0.0, 3.5, 3.5, 3.4]}, {"step": "MoI4* → MoI3* + I*, with no saddle by assumption", "note": "Many starts of MoI4* fell apart as they relaxed on the learned potential PET-MAD, so the simulation lets it split and rejoin with no saddle, beside any path that has one. DFT didn't test that.", "reaction_energy_eV": {"rev-vdW-DF2": -2.36, "r²SCAN+rVV10": -2.5, "optB88-vdW": -2.23, "RPBE": -2.15}}, {"step": "MoI3* → MoI2* + I*", "rev-vdW-DF2": [-0.49, 0.33, 8.7, 9.3, 9.7], "r²SCAN+rVV10": [-0.56, 0.3, 9.0, 9.6, 10.0], "optB88-vdW": [-0.47, 0.35, 8.4, 9.1, 9.6], "RPBE": [-0.35, 0.38, 8.1, 8.8, 9.3], "bonds_at_the_saddle": "Mo–I 4.11 Å", "log10_prefactor": 12.2}, {"step": "MoI2* → MoI* + I*", "rev-vdW-DF2": [0.6, 1.5, -3.3, -0.5, 1.5], "r²SCAN+rVV10": [0.64, 1.58, -4.1, -1.2, 0.9], "optB88-vdW": [0.56, 1.46, -2.9, -0.2, 1.8], "RPBE": [0.49, 1.24, -0.5, 1.8, 3.4], "bonds_at_the_saddle": "Mo–I 4.02 Å", "log10_prefactor": 12.7}, {"step": "MoI* → Mo* + I*", "rev-vdW-DF2": [0.61, 1.25, -0.4, 1.9, 3.5], "r²SCAN+rVV10": [0.68, 1.43, -2.3, 0.3, 2.2], "optB88-vdW": [0.58, 1.16, 0.5, 2.6, 4.1], "RPBE": [0.54, 1.29, -0.9, 1.5, 3.2], "bonds_at_the_saddle": "Mo–I 3.61 Å", "log10_prefactor": 12.8}, {"step": "Si* + I* → SiI*", "times": "2", "rev-vdW-DF2": [0.4, 0.86, 3.4, 5.0, 6.2], "r²SCAN+rVV10": [0.39, 1.0, 1.9, 3.8, 5.1], "optB88-vdW": [0.33, 0.75, 4.6, 6.0, 7.0], "RPBE": [0.23, 0.89, 3.1, 4.8, 5.9], "bonds_at_the_saddle": "Si–I 4.07 Å", "log10_prefactor": 12.6}, {"step": "SiI* + I* → SiI2*", "times": "2", "rev-vdW-DF2": [0.65, 0.95, 2.5, 4.3, 5.5], "r²SCAN+rVV10": [0.7, 1.04, 1.6, 3.5, 4.9], "optB88-vdW": [0.6, 0.92, 2.8, 4.5, 5.7], "RPBE": [0.59, 0.9, 3.0, 4.7, 5.9], "bonds_at_the_saddle": "Si–I 2.77 Å", "log10_prefactor": 12.6}, {"step": "SiI2* → SiI2(g)", "times": "2", "rev-vdW-DF2": [2.82, 2.82, -11.7, -6.7, -3.1], "r²SCAN+rVV10": [3.13, 3.13, -15.0, -9.4, -5.4], "optB88-vdW": [2.81, 2.81, -11.6, -6.6, -3.1], "RPBE": [1.84, 1.84, -1.2, 2.0, 4.2], "log10_prefactor": 18.1}, {"step": "Mo* → Mo(s)", "reaction_energy_eV": {"rev-vdW-DF2": -1.62, "r²SCAN+rVV10": -1.6, "optB88-vdW": -1.6, "RPBE": -1.41}}, {"step": "1/2 Mo(s) + Si* → 1/2 MoSi2(s)", "times": "2", "reaction_energy_eV": {"rev-vdW-DF2": -0.9, "r²SCAN+rVV10": -0.98, "optB88-vdW": -0.83, "RPBE": -0.88}}]}, {"dose": "SiH3N(CH3)2", "sum": "4 SiH3N(CH3)2(g) → 4 CH3NCH2(g) + 8 H2(g) + 4 Si*", "steps": [{"step": "SiH3N(CH3)2(g) → SiH3N(CH3)2*", "times": "4", "rev-vdW-DF2": [-1.5, 0.0, 5.0, 4.9, 4.9], "r²SCAN+rVV10": [-1.64, 0.0, 5.0, 4.9, 4.9], "optB88-vdW": [-1.41, 0.0, 5.0, 4.9, 4.9], "RPBE": [-0.54, 0.0, 5.0, 4.9, 4.4]}, {"step": "SiH3N(CH3)2* → SiH2N(CH3)2* + H*", "times": "4", "note": "Its lowest proposed path had no saddle. Any further barrier is the height of a pose on that path over the lowest one.", "rev-vdW-DF2": [-0.7, 0.0, 13.0, 13.1, 13.1], "r²SCAN+rVV10": [-0.7, 0.0, 13.0, 13.0, 13.1], "optB88-vdW": [-0.73, 0.0, 13.0, 13.1, 13.1], "RPBE": [-0.73, 0.0, 13.0, 13.1, 13.1], "log10_prefactor": 13.1}, {"step": "SiH2N(CH3)2* → SiHN(CH3)2* + H*", "times": "4", "rev-vdW-DF2": [-0.18, 0.71, 6.0, 7.3, 8.2], "r²SCAN+rVV10": [-0.24, 0.68, 6.4, 7.5, 8.4], "optB88-vdW": [-0.11, 0.74, 5.7, 7.0, 7.9], "RPBE": [-0.15, 0.7, 6.2, 7.4, 8.3], "bonds_at_the_saddle": "Si–H 1.87 Å", "log10_prefactor": 13.5}, {"step": "SiHN(CH3)2* → SiN(CH3)2* + H*", "times": "4", "rev-vdW-DF2": [-0.37, 0.49, 8.3, 9.2, 9.8], "r²SCAN+rVV10": [-0.38, 8.0, 8.9, 9.6], "optB88-vdW": [-0.38, 0.47, 8.5, 9.3, 9.9], "RPBE": [-0.4, 0.48, 8.4, 9.2, 9.8], "bonds_at_the_saddle": "Si–H 2.96 Å", "log10_prefactor": 13.4}, {"step": "SiN(CH3)2* → N(CH3)2* + Si*", "times": "4", "rev-vdW-DF2": [0.06, 1.08, 0.4, 2.3, 3.7], "r²SCAN+rVV10": [0.1, 1.19, -0.8, 1.4, 2.9], "optB88-vdW": [0.12, 1.08, 0.4, 2.3, 3.7], "RPBE": [0.41, 1.5, -4.1, -1.3, 0.6], "bonds_at_the_saddle": "N–Si 2.24 Å", "log10_prefactor": 11.9}, {"step": "N(CH3)2* → CH3NCH2* + H*", "times": "4", "rev-vdW-DF2": [-0.28, 1.46, -1.0, 1.5, 3.2], "r²SCAN+rVV10": [-0.34, 1.46, -1.1, 1.4, 3.2], "optB88-vdW": [-0.23, 1.58, -2.3, 0.4, 2.3], "RPBE": [-0.11, 1.4, -0.4, 2.0, 3.7], "bonds_at_the_saddle": "C–H 1.42 Å", "log10_prefactor": 14.3}, {"step": "CH3NCH2* → CH3NCH2(g)", "times": "4", "rev-vdW-DF2": [2.3, 2.3, -5.1, -1.0, 1.9], "r²SCAN+rVV10": [2.45, 2.45, -6.7, -2.4, 0.7], "optB88-vdW": [2.28, 2.28, -4.9, -0.9, 2.0], "RPBE": [1.19, 1.19, 6.8, 8.8, 10.2], "log10_prefactor": 19.2}, {"step": "2 H* → H2*", "times": "8", "note": "Its top is the highest of several saddles.", "rev-vdW-DF2": [1.01, 1.18, 2.1, 4.3, 6.0], "r²SCAN+rVV10": [1.17, 1.29, 0.9, 3.4, 5.2], "optB88-vdW": [0.96, 1.14, 2.5, 4.7, 6.3], "RPBE": [0.86, 1.11, 2.8, 5.0, 6.5], "bonds_at_the_saddle": "H–H 0.76 Å", "log10_prefactor": 14.8}, {"step": "H2* → H2(g)", "times": "8", "rev-vdW-DF2": [0.06, 0.06, 11.4, 11.4, 11.3], "r²SCAN+rVV10": [0.05, 0.05, 11.5, 11.4, 11.4], "optB88-vdW": [0.07, 0.07, 11.3, 11.2, 11.2], "RPBE": [-0.01, 0.0, 12.2, 12.0, 11.8], "log10_prefactor": 11.9}]}]}, "competing_reactions": {"fastest_steps_of_each_reactant_and_ligand": {"MoI4*": [{"step": "MoI4* → MoI3* + I*, with no saddle by assumption", "values": "as above"}, {"step": "MoI4* → MoI3* + I*", "note": "Its top isn't a converged saddle, but is held where a learned potential's was.", "rev-vdW-DF2": [-2.36, 0.34, 8.6, 9.3, 9.7], "r²SCAN+rVV10": [-2.5, 0.21, 10.0, 10.4, 10.7], "optB88-vdW": [-2.23, 0.42, 7.8, 8.5, 9.1], "RPBE": [-2.15, 0.61, 5.8, 6.9, 7.7], "log10_prefactor": 12.3}, {"step": "MoI4* + Si* → MoI3* + SiI*", "rev-vdW-DF2": [-1.96, 7.6, 8.5, 9.2], "r²SCAN+rVV10": [-2.11, 0.64, 6.2, 7.4, 8.2], "optB88-vdW": [-1.9, 0.44, 8.4, 9.2, 9.7], "RPBE": [-1.92, 0.52, 7.4, 8.4, 9.1], "bonds_at_the_saddle": "Mo–I 3.89 Å, I–Si 2.73 Å", "log10_prefactor": 13.0}, {"step": "MoI4* → MoI4(g)", "rev-vdW-DF2": [3.69, 3.69, -19.8, -13.1, -8.5], "r²SCAN+rVV10": [3.5, 3.5, -17.7, -11.4, -7.0], "optB88-vdW": [3.6, 3.6, -18.7, -12.3, -7.7], "RPBE": [1.73, 1.73, 1.1, 4.1, 6.2], "log10_prefactor": 19.4}], "SiH3N(CH3)2*": [{"step": "SiH3N(CH3)2* → SiH2N(CH3)2* + H*", "values": "as above"}, {"step": "SiH3N(CH3)2* → N(CH3)2* + SiH3*", "note": "In DFT further bonds parted beyond its top.", "rev-vdW-DF2": [-0.88, 0.52, 6.0, 7.0, 7.7], "r²SCAN+rVV10": [-0.83, 0.58, 5.3, 6.4, 7.2], "optB88-vdW": [-0.94, 0.49, 6.3, 7.2, 7.9], "RPBE": [-0.58, 0.64, 4.7, 5.9, 6.7], "bonds_at_the_saddle": "N–Si 2.43 Å", "log10_prefactor": 11.5}, {"step": "SiH3N(CH3)2* → SiH3N(CH3)2(g)", "rev-vdW-DF2": [1.5, 1.5, 1.9, 4.6, 6.5], "r²SCAN+rVV10": [1.64, 1.64, 0.4, 3.3, 5.4], "optB88-vdW": [1.41, 1.41, 2.9, 5.4, 7.1], "RPBE": [0.54, 0.54, 12.2, 13.0, 13.1], "log10_prefactor": 17.8}]}, "the_precursor_alone": {"about": "One dose and purge of the precursor on the clean face at 400 °C, in rev-vdW-DF2's simulation.", "gases_given_off_less_taken_up_per_nm2": {"MoI4(g)": -2.7, "I2(g)": 1.6, "I(g)": 0.066, "MoI3(g)": 0.053}, "left_on_each_nm2": {"MoI3*": 2.2, "MoI2*": 0.45}, "doubt": "For its gases to leave at 400 °C, the model's crowding has to weaken their binding: I2's by at least 1.7 eV. On a real face they may stay, or react in another way.", "one_of_its_routes": "MoI4(g) → MoI3* + 1/2 I2(g)", "steps": [{"step": "MoI4(g) → MoI4*", "values": "as above"}, {"step": "MoI4* → MoI3* + I*, with no saddle by assumption", "values": "as above"}, {"step": "2 I* → I2(g)", "times": "1/2", "note": "No minimum was found for I2*, whose pieces stand for it.", "rev-vdW-DF2": [3.96, 3.96, -25.6, -18.4, -13.4], "r²SCAN+rVV10": [4.2, 4.2, -28.1, -20.5, -15.1], "optB88-vdW": [3.96, 3.96, -25.6, -18.4, -13.4], "RPBE": [2.94, 2.94, -14.7, -9.4, -5.7], "log10_prefactor": 16.4}]}, "by_thermodynamics": {"about": "Each reactant's most favourable overall reaction by itself or with the film, whatever its rate, among the calculated solids and this network's gases, by rev-vdW-DF2's free energy at 300 °C.", "MoI4": {"reaction": "1/11 Mo5Si3(s) + MoI4(g) → 16/11 MoI2(s) + 3/11 SiI4(g)", "electronic energy, and free energy at 200, 300 and 400 °C with each gas at 1 bar, in eV": {"rev-vdW-DF2": [-2.13, -1.23, -1.05, -0.87], "r²SCAN+rVV10": [-1.99, -1.08, -0.91, -0.73], "optB88-vdW": [-2.21, -1.3, -1.12, -0.95], "RPBE": [-0.81, 0.1, 0.27, 0.45]}, "agreement": "The functionals disagree on the sign at 300 °C, where they differ by up to 1.39 eV, or 166% of its mean size."}, "SiH3N(CH3)2": {"reaction": "0.6071 Mo5Si3(s) + SiH3N(CH3)2(g) → 1.036 MoSi2(s) + 1/4 Si3N4(s) + 2 MoC(s) + 9/2 H2(g)", "electronic energy, and free energy at 200, 300 and 400 °C with each gas at 1 bar, in eV": {"rev-vdW-DF2": [-1.51, -3.78, -4.09, -4.43], "r²SCAN+rVV10": [-1.34, -3.61, -3.93, -4.26], "optB88-vdW": [-1.42, -3.69, -4.01, -4.34], "RPBE": [-0.29, -2.55, -2.87, -3.2]}, "agreement": "The functionals agree on the sign at 300 °C, where they differ by up to 1.22 eV, or 33% of its mean size."}}, "decomposition_in_the_gas": {"method": "Single points in Gaussian bases in our DFT code, on PBE0-D3(BJ) structures, for the single steps that a search with the learned potential OrbMol-v2 found likeliest. Saddles have transition-state theory's rates, and bonds that break without one a ceiling, from rejoining at every collision. The rates are for 10 Pa of the vapour in 100 Pa of N2, and are forward ones alone, so less is lost where the products rejoin. Surfaces, chains and routes of several steps aren't counted, and can be far faster. Against 5 measured rates of silanes' and aluminium alkyls' eliminations at high pressure, the rates were off by a mean factor of 18.1 in ωB97M-V, 19.8 in PBE0-D3(BJ) and 86.0 in r²SCAN-D4. As free-energy barriers, in ωB97M-V, 8 differences between them of over 0.2 eV (0.68 on average) were 29% off, and 100% had the right sign. So ωB97M-V missed our pass mark (tenfold, with differences under 50% off and 85% right in sign). No transition metal's rate was checked, nor the slowing at low pressure. These rates aren't in the simulation.", "MoI4": {"fastest_at_400_°C": "MoI4 → MoI3 + I", "doubts": ["Some of these results are doubtful; see the notes after them."], "log10 of a ceiling on the calculated channels' forward rate per second at 200, 300 and 400 °C": {"ωB97M-V": [-5.8, -2.7, -0.6], "PBE0-D3(BJ)": [-8.7, -5.0, -2.5], "r²SCAN-D4": [-10.2, -6.2, -3.5], "ωB97M(2)": [-9.8, -5.8, -3.2], "CCSD(T)": [-8.4, -4.8, -2.3]}, "notes_on_the_results": {"doubts": ["ωB97M-V's energy of MoI4 → MoI3 + I is 27 kJ/mol below CCSD(T)'s 251 (both electronic), so the main value is unsure."]}}, "SiH3N(CH3)2": {"fastest_at_400_°C": "SiH3N(CH3)2 → SiHN(CH3)2 + H2", "log10 of the calculated channels' forward rate per second at 200, 300 and 400 °C": {"ωB97M-V": [-14.8, -9.8, -6.3], "PBE0-D3(BJ)": [-13.4, -8.7, -5.3], "r²SCAN-D4": [-12.9, -8.3, -4.9], "ωB97M(2)": [-15.8, -10.6, -7.0], "CCSD(T)": [-15.0, -10.0, -6.5]}}}}, "simulated_growth": {"about": "Simulated every 25 °C. Growth is the metal's atoms a nm² in the last cycle, and counts from 0.15. It's unlimited, as in chemical vapour deposition, if it's over 30 or if a dose of the precursor by itself still deposits over a quarter as much after 200 to 1,900 s of it, on the shared steps, which lack any traps or routes that this cycle's add. That deposit may then still be changing, by tenfold or more. What one reactant deposits otherwise is named at about that share, and etching is a net loss of the metal. Such rates assume an endless supply of gas. Self-limited growth needn't be saturated, since the cycle may clear the residues that stop a reactant by itself. A window is where growth is self-limited, the metal's share of the deposit is within 9 at.% of the film's, the precursor doesn't go on depositing with its residues, and no foreign solid is named. One is named only if it's favoured at the end of every dose (in unlimited growth, of the precursor's), among the elements and the incomplete set of compounds, nearly all binary, that were calculated. The face also has to hold over one atom a nm² of each of its foreign elements, even if only in whole ligands, so a solid may be favoured within a window too. Of several, the one that gains most for each of its atoms is named, though another may be more stable. Wherever growth passed those tests as self-limited, up to five cycles were also run with the precursor's dose 100 times as long, and likewise with that of any co-reactant with Al or Zn. The precursor's part of a deposit is its metal, and that co-reactant's is all the rest. Unless that part was then under 4.5 atoms a nm², or under 7.5 times the usual growth, whole runs followed with the dose 10 and 100 times as long, and one that swings gives its mean. A rise from one length to the next is steep if each usual dose's length adds over 0.15 atoms a nm², and over a quarter of the usual growth. Growth doesn't count as self-limited where that part passes 45 atoms a nm² (80 for the precursor on a metal, with a co-reactant of Si or B, or with one of Al or Zn where the precursor alone deposits under 0.15) with or after a steep rise, even if it then levels off. Where the hundredfold dose gave under 45, but over 13.5 and over 22.5 times the usual growth, a dose 1,000 times as long was run too, which counts only if its own rise is steep. All those runs start from the clean face, which a longer dose can poison sooner, so a rise can be missed. The amounts are given up to 400 °C, and not for the further runs. All four functionals put every checked deposition from a halide, a carbonyl or RuO4 too far uphill, by about half of its enthalpy's mean size, so a lack of growth, or etching, may be false even where they agree.", "doubt": "Any metal from the precursor by itself grows at this compound face's rates, though it would soon cover the face, so such growth may be false. MoI3 leaves as fast as its vapour pressure in the model allows at 400 to 500 °C in rev-vdW-DF2; 425 to 550 °C in r²SCAN+rVV10; 425 to 525 °C in optB88-vdW. That rate is an upper bound, and the pressure can be several powers of ten off, so any etching, onset or end of growth there is unsure. In rev-vdW-DF2 MoI4's dose is over 10,000 times its vapour pressure at 50 to 75 °C, so it would probably just condense there. The model doesn't let it, so any growth there may be false. Growth counts as self-limited at 525 to 550 °C in r²SCAN+rVV10, though it's unlimited at a lower temperature. Only thresholds tell the two apart, so it may still rise in step with the dose.", "rev-vdW-DF2": {"outcomes": {"50 to 150 °C": "no growth of Mo5Si3", "175 °C": "no growth of Mo5Si3, with solid C favoured", "200 °C": "no growth of Mo5Si3, with solid SiC favoured", "225 to 375 °C": "no growth of Mo5Si3", "400 to 525 °C": "unlimited growth, off the film's composition", "550 to 650 °C": "unlimited growth, off the film's composition, with solid C favoured"}, "°C": [100, 150, 200, 250, 300, 350, 400], "Mo in a cycle": [0, 0, 0, 0, 0, 0.015, 0.26], "Si in a cycle": [0, 0.0069, 0, 0, 0, 0.03, 0.52], "Mo from the precursor alone": [0, 0, 0, 0, 0, 0.011, 0.13], "at_375_°C_where_the_cycles_give_no_growth": {"left_on_each_nm2": {"Si*": 18, "MoI3*": 1.6, "MoI2*": 0.99}, "most_limiting_step": "MoI* → Mo* + I*, in the dose and purge of MoI4. Its barrier on the bare face is 1.25 eV. Made ten times faster both ways, it raises the growth a few cycles later from 0.082 to 0.24, the most of 27 tried that pile up no residue. Over the last 20 of 200 more cycles the mean growth is 0.24 with that haste, and 0.082 without. It makes a bare adatom, which real growth may not need."}}, "r²SCAN+rVV10": {"outcomes": {"50 to 150 °C": "no growth of Mo5Si3", "175 to 200 °C": "no growth of Mo5Si3, with solid C favoured", "225 to 450 °C": "no growth of Mo5Si3", "475 to 500 °C": "unlimited growth, off the film's composition", "525 to 550 °C": "self-limited growth, off the film's composition", "575 °C": "unlimited growth, off the film's composition", "600 to 650 °C": "unlimited growth, off the film's composition, with solid C favoured"}, "°C": [100, 150, 200, 250, 300, 350, 400], "Mo in a cycle": [0, 0, 0, 0, 0, 0, 0.0086], "Si in a cycle": [0, 0, 0.087, 0, 0, 0, 0.017], "Mo from the precursor alone": [0, 0, 0, 0, 0, 0, 0], "at_400_°C_where_the_cycles_give_no_growth": {"left_on_each_nm2": {"Si*": 18, "MoI2*": 1.5, "MoI3*": 1.2}, "most_limiting_step": "MoI* → Mo* + I*, in the dose and purge of MoI4. Its barrier on the bare face is 1.43 eV. Made ten times faster both ways, it raises the growth a few cycles later from 0.0086 to 0.029, the most of 14 tried that pile up no residue. Over the last 20 of 200 more cycles the mean growth is 0.029 with that haste, and 0.0086 without. It makes a bare adatom, which real growth may not need."}}, "optB88-vdW": {"outcomes": {"50 to 150 °C": "no growth of Mo5Si3", "175 °C": "no growth of Mo5Si3, with solid C favoured", "200 °C": "no growth of Mo5Si3, with solid SiC favoured", "225 to 275 °C": "no growth of Mo5Si3, with solid C favoured", "300 to 350 °C": "no growth of Mo5Si3", "375 to 425 °C": "self-limited growth, off the film's composition", "450 °C": "growth, off the film's composition; the deposit rises steeply with a longer dose of MoI4, to several layers", "475 °C": "unlimited growth, off the film's composition", "500 °C": "unlimited growth, off the film's composition; a dose converts or removes nearly all of the main solid within reach, so the amounts may depend on that assumed depth", "525 °C": "unlimited growth, off the film's composition, with solid C favoured; a dose converts or removes nearly all of the main solid within reach, so the amounts may depend on that assumed depth", "550 to 650 °C": "unlimited growth, off the film's composition, with solid C favoured"}, "°C": [100, 150, 200, 250, 300, 350, 400], "Mo in a cycle": [0, 0, 0, 0, 0, 0.042], "Si in a cycle": [0, 0.0051, 0, 0, 0, 0.085, 6.5], "Mo from the precursor alone": [0, 0, 0, 0, 0, 0.016, 0.17], "at_350_°C_where_the_cycles_give_no_growth": {"left_on_each_nm2": {"Si*": 16, "MoI3*": 2.1, "MoI2*": 0.53}, "most_limiting_step": "SiI* + I* → SiI2*, in the dose and purge of SiH3N(CH3)2. Its barrier on the bare face is 0.92 eV. Made ten times faster both ways, it raises the growth a few cycles later from 0.042 to 0.8, the most of 24 tried that pile up no residue. Over the last 20 of 200 more cycles the mean growth is 0.8 with that haste, and 0.042 without."}}, "RPBE": {"outcomes": {"50 to 200 °C": "no growth of Mo5Si3", "225 to 250 °C": "no growth of Mo5Si3, with solid C favoured", "275 to 300 °C": "no growth of Mo5Si3", "325 to 375 °C": "self-limited growth, off the film's composition", "400 to 650 °C": "unlimited growth, off the film's composition"}, "°C": [100, 150, 200, 250, 300, 350, 400], "Mo in a cycle": [0, 0, 0, 0, 0.083, 2.2, 5.6], "Si in a cycle": [0, 0, 0, 0.053, 0.17, 4.4, 11], "Mo from the precursor alone": [0, 0, 0, 0, 0.006, 0.16, 2.3], "atoms a nm² in a cycle with longer doses of MoI4": {"375 °C": {"times as long": [1, 10, 100], "Mo": [4.1, 8.1, 43], "Si": [8.2, 16, 85]}}, "at_300_°C_where_the_cycles_give_no_growth": {"left_on_each_nm2": {"Si*": 12, "MoI2*": 2.6, "I*": 0.1}, "most_limiting_step": "MoI* → Mo* + I*, in the dose and purge of SiH3N(CH3)2. Its barrier on the bare face is 1.29 eV. Made ten times faster both ways, it raises the growth a few cycles later from 0.083 to 0.88, the most of 17 tried that pile up no residue. Over the last 20 of 200 more cycles the mean growth is 0.88 with that haste, and 0.083 without. It makes a bare adatom, which real growth may not need."}}, "rev-vdW-DF2, if every adsorbate crowds every other": {"50 to 375 °C": "no growth of Mo5Si3", "400 to 650 °C": "unlimited growth, off the film's composition"}, "rev-vdW-DF2, if a metal atom can join or leave the film with one halogen, as at a kink": {"50 to 150 °C": "no growth of Mo5Si3", "175 °C": "no growth of Mo5Si3, with solid C favoured", "200 °C": "no growth of Mo5Si3, with solid SiC favoured", "225 to 250 °C": "no growth of Mo5Si3", "275 °C": "no growth of Mo5Si3, with solid C favoured", "300 to 325 °C": "self-limited growth, off the film's composition, with solid C favoured", "350 °C": "growth, off the film's composition, with solid SiC favoured; the deposit rises steeply with a longer dose of MoI4, to several layers", "375 to 400 °C": "unlimited growth, off the film's composition, with solid C favoured", "425 °C": "unlimited growth, off the film's composition, with solid C favoured; a dose converts or removes nearly all of the main solid within reach, so the amounts may depend on that assumed depth", "450 to 650 °C": "unlimited growth, off the film's composition, with solid C favoured"}}, "one_simulated_cycle": {"about": "Cycle 6 of rev-vdW-DF2's simulation at 400 °C, on each nm². Only the largest amounts are given.", "doses": [{"dose": "MoI4", "gases_given_off_less_taken_up": {"SiI2(g)": 0.36, "MoI4(g)": -0.31, "I2(g)": 0.16, "MoI3(g)": 0.054, "I(g)": 0.021}, "left_after_its_purge": {"Si*": 17, "MoI2*": 1.4, "MoI3*": 1.2, "I*": 0.086, "C*": 0.064}, "change_in_solids": {"MoSi2(s)": 0.23}}, {"dose": "SiH3N(CH3)2", "gases_given_off_less_taken_up": {"H2(g)": 2.1, "SiH3N(CH3)2(g)": -0.89, "CH3NCH2(g)": 0.7, "HCN(g)": 0.19, "C2H2(g)": 0.095, "SiI2(g)": 0.014}, "left_after_its_purge": {"Si*": 18, "MoI2*": 1.4, "MoI3*": 1.2, "I*": 0.13, "C*": 0.062}, "change_in_solids": {"MoSi2(s)": 0.031}}]}, "simulated_window_up_to_400_°C": {"rev-vdW-DF2": "none", "r²SCAN+rVV10": "none", "optB88-vdW": "none", "RPBE": "none", "agreement": "No functional has one.", "rev-vdW-DF2, if every adsorbate crowds every other": "none", "rev-vdW-DF2, if a metal atom can join or leave the film with one halogen, as at a kink": "none", "self-limited growth, without the window's other conditions": {"rev-vdW-DF2": "none", "r²SCAN+rVV10": "none", "optB88-vdW": "375 to 400 °C", "RPBE": "325 to 375 °C"}}}